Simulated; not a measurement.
{"formula": "Cd5GeBr12", "space_group": "C2/m", "property": "orbital make-up of the electronic states", "method": {"name": "r²SCAN+rVV10, with Löwdin's projections of the states", "program": "our DFT code", "known_error": "In our tests on 61 crystals, our DFT code and VASP agreed within 0.05 eV on a centre and 1 point on a share nine times in ten, but another choice of orbitals often changes a share by 10 to 60% of itself, and typically moves a centre by 0.1 eV, or by 0.3 for an early metal's d and 0.7 for a metal's p."}, "notes": ["Our DFT code projects the states on free atoms' orbitals, made orthogonal by Löwdin's method, and our own script averages over energy, so counts and shares are approximate.", "A shell's centre is the mean energy of the middle 80% of its filled states, over all its element's atoms, and its marks are the means around their 10% and 90% points. Its count includes its share of the bonds, so a formally empty shell has one too.", "In our tests against measurement (in arXiv:1505.05245 and arXiv:2007.11150), r²SCAN put the d states of Zn and Cd 1.6 to 3.2 eV too high.", "Energies are from the valence-band top, and states are counted down to −17 eV. A shell may have gaps between its marks, so its centre is a mean and needn't be a level. Weight in a distant band can pull a mark far out, and the centre too.", "The shares of the highest filled and the lowest empty state are means over any states that are degenerate with them. Those within 0.3 eV can differ, since a flatter band nearby can outweigh that state.", "These states are calculated without spin–orbit coupling, which would split Br 4p.", "The remaining notes are on the crystal's structure and ground state.", "The gap of a halide in r²SCAN+rVV10 is typically 25 to 35% too narrow, by our tests."], "caution": "Some of these results are doubtful; see the notes after them.", "structure": {"cell": {"a": 6.901, "b": 11.954, "c": 12.793, "beta": 100.36}, "sites": [["Cd", "2a", 0, 0, 0], ["Cd", "4g", 0, 0.3334, 0], ["Cd", "4h", 0, 0.1666, 0.5], ["Ge", "2d", 0, 0.5, 0.5], ["Br", "4i", 0.205, 0, 0.6258], ["Br", "4i", 0.3748, 0, 0.1245], ["Br", "8j", 0.1253, 0.1666, 0.8757], ["Br", "8j", 0.2104, 0.3315, 0.6258]], "relaxed_in": "r²SCAN+rVV10", "starting_structure": "a calculated one from the Alexandria database"}, "values": {"filled_shells": {"Cd 4d": {"electrons_per_atom": 10.0, "centre_eV": -7.78, "lower_mark_eV": -7.9, "upper_mark_eV": -7.6}, "Ge 4s": {"electrons_per_atom": 2.0, "centre_eV": -5.95, "lower_mark_eV": -8.9, "upper_mark_eV": -0.1}, "Ge 4p": {"electrons_per_atom": 1.7, "centre_eV": null, "lower_mark_eV": null, "upper_mark_eV": -2.2}, "Br 4p": {"electrons_per_atom": 5.5, "centre_eV": -2.2, "lower_mark_eV": -4.1, "upper_mark_eV": -1.0}}, "shares_within_0.3_eV_of_the_valence_band_top_percent": {"Br 4p": 75, "Ge 4s": 23, "the rest": 1}, "shares_within_0.3_eV_of_the_conduction_band_bottom_percent": {"Br 4p": 24, "Ge 4p": 2, "the rest": 73}, "shares_of_the_highest_filled_state_percent": {"Br 4p": 76, "Ge 4s": 22, "the rest": 1}, "shares_of_the_lowest_empty_state_percent": {"Br 4p": 23, "Ge 4s": 1, "the rest": 76}}, "ground_state": {"method": "r²SCAN+rVV10", "program": "our DFT code", "energy_above_hull_meV_per_atom": 5, "magnetic_order": "none"}, "notes_on_the_results": {"notes": ["Part of Ge 4p lies far down, among the s bands, which pull its lower mark down to −14.3 eV, and can pull its centre too, which comes out at −4.30 eV, so neither is given as a value.", "The rest of the states lies in shells that aren't named, such as most elements' outer s, or in no orbital, as between the atoms. At the conduction-band bottom it is so large that the named shells are a poor description. Most metals' empty p shells aren't projected on, so their neighbours' counts and shares take in part of that weight."]}, "run_times": {"this_property": ["Our DFT code, r²SCAN+rVV10 single point with density of states (18 atoms, 75 k-points, 500-point k-mesh for the density of states): 99 s on 16 vCPUs (Intel Xeon)."]}}